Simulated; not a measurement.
{"formula": "CsK2CuO2", "space_group": "Pnnm", "property": "refractive index and optical absorption", "method": {"name": "r²SCAN by independent particles, moved to HSE06's gap, without excitons, local fields, phonons or spin–orbit coupling", "program": "dft", "known_error": "In our tests on 54 crystals with direct gaps over 1.2 eV, it missed the refractive index measured below the gap by 3% on average, while Abbe numbers were about a quarter too high, and absorption near the edge was often only half the measured."}, "notes": ["The onsets share the error of HSE06's gap. In our tests on 80 compounds of Cu or Ag, HSE06 missed the measured gap by 0.35 eV on average, and was usually too narrow.", "The remaining notes are on the crystal's structure and ground state.", "r²SCAN binds monovalent Cu in oxides too weakly against divalent Cu and the metal, by about 0.1 eV for each Cu atom in our test against measurement. So it makes Cu₂O unstable against CuO and Cu, though the real one is stable.", "r²SCAN puts Cu's and Ag's filled d levels too high, so such a compound's gap is typically 0.8 to 1.5 eV too narrow, and can close."], "caution": "The crystal's structure or ground state is in some doubt; see the notes after the results.", "structure": {"cell": {"a": 5.835, "b": 10.424, "c": 4.597}, "sites": [["Cs", "2a", 0, 0, 0], ["K", "4g", 0.4362, 0.2324, 0], ["Cu", "2c", 0, 0.5, 0], ["O", "4g", 0.1975, 0.6312, 0]], "relaxed_in": "r²SCAN", "starting_structure": "a calculated one from the Alexandria database"}, "values": {"refractive_index_at_long_wavelengths": 1.79, "electronic_permittivity": 3.19, "refractive_index_at_589_nm": 1.84, "refractive_index_at_589_nm_by_polarisation": {"along a": 1.85, "along b": 1.85, "along c": 1.83}, "birefringence_at_long_wavelengths": 0.025, "birefringence_at_589_nm": 0.029, "abbe_number": 17, "onset_of_direct_absorption_at_1_per_μm_eV": 3.38, "onset_above_band_gap_eV": 0.34, "onset_of_direct_absorption_at_10_per_μm_eV": 4.47, "direct_absorption_at_589_nm_per_μm": 0, "efficiency_of_an_ideal_solar_cell_0.5_μm_thick_by_direct_absorption_percent": 1.6}, "ground_state": {"method": "r²SCAN", "program": "dft", "energy_above_hull_meV_per_atom": 22, "magnetic_order": "none"}, "notes_on_the_results": {"notes": ["Every transition is moved up by 1.19 eV, which makes the least direct gap 3.18 eV, as in HSE06. The band gap in HSE06 is 3.03 eV, and without phonons nothing is absorbed between the two.", "The transition across r²SCAN's least direct gap, at Γ, is forbidden or nearly so: its Kane energy 2|p|²/m is under 0.01 eV. The first transition at that point whose mean Kane energy is 1 eV or more lies 1.81 eV higher.", "Some polarisation reaches 1 per μm at 3.36 eV, and at 3.72 eV all of them do, a spread of 0.36 eV. By axis, it is first reached at 3.37 eV along a, 3.36 eV along b and 3.72 eV along c.", "Up to 10 eV, the mean ε₂, smoothed by 0.1 eV, has peaks of 3.9 at 5.3 eV, 2.8 at 6.9 eV and 1.9 at 8.4 eV.", "Sunlight (AM1.5G) offers 1.7 mA/cm² above the band gap of 3.03 eV, of which a film 500 nm thick on a mirror, with no reflection at its front, absorbs 0.7 by direct transitions. With only the radiative loss of a perfect absorber with that gap, a film's efficiency would be 1.6%.", "The remaining notes are on the crystal's structure and ground state.", "The crystal lies 22 meV per atom above another structure of this formula, one from our own calculations in space group Pnma."]}, "run_times": {"this_property": ["HSE06 single point with band energies (12 atoms, 40 k-points, bands at 7 k-points): 21 s on 16 vCPUs (Intel Xeon).", "r²SCAN single point with independent-particle optics (12 atoms, 60 k-points, 30-point k-mesh for the optics, 111 bands, k·p interpolation between the k-points): 40 s on 4 vCPUs (Intel Xeon).", "r²SCAN single point with independent-particle optics (12 atoms, 60 k-points, 1 k-point for the optics, 21 empty bands): 15 s on 4 vCPUs (Intel Xeon).", "Together these used 9.3 vCPU-minutes."]}}